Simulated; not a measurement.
{"series": "ZrO2 with 2 X on cation sites and 2 Mo on cation sites, in a cell of 32 formula units, stress-free", "what_changes": "the element X", "about": "These values are gathered from the members' own records, and the series may have further members that aren't given here. A pair of members is compared in the methods that have both. The methods disagree on it if two put it in opposite orders, each by more than any stated margin, and it's otherwise too close to tell if one is within that margin. Signs are counted likewise. A percentage is null where the mean size is within the margin. Agreement between methods doesn't show that they're right.", "quantities": [{"quantity": "the monoclinic (P2₁/c) phase's energy over the polar phase's, in meV per formula unit", "methods_and_checks": ["DFT, from structures that the learned potential PET-MAD proposed. Each semilocal functional has its own relaxations, and any other method is a single point on those of r²SCAN+rVV10. The nearest checks against measurements follow, for r²SCAN+rVV10. The tetragonal phase's energy over the monoclinic's at 0 K, against the heats of that change in hot HfO2 and ZrO2: 28% too high on 2 values (mark 30%); the change is 98% off. This missed our marks. Whether the dopants with which one lab found a high remanent polarisation (Y, La, Sr, Ba, Nd, Sm and Er) favour polar over monoclinic HfO2, at 6.25%, more than those with a low one (Al, Ga, In, Mg, Co and Ni): 42 of 42 pairs go the right way. This met our marks. The order within either group wasn't tested. Which way HfO2's phases move with more Y, Sr, Ba, Mg or Ce, against experiment: 5 of 6 go the right way. This met our marks. The wrong one is Mg's."], "members": [{"member": "Mg", "r²SCAN+rVV10": -26.2, "r²SCAN": -40.6, "PBEsol": -43.9, "LDA": -32.2, "HSE06": -50.9}, {"member": "Ca", "r²SCAN+rVV10": -21.2, "r²SCAN": -35.3, "PBEsol": -39.5, "LDA": -27.7, "HSE06": -44.5}, {"member": "Sr", "r²SCAN+rVV10": -12.9, "r²SCAN": -27.5, "PBEsol": -31.1, "LDA": -19.2, "HSE06": -34.7}, {"member": "Ba", "note": "No value, as the polar phase relaxed to a structure nearer to the tetragonal phase."}, {"member": "Zn", "r²SCAN+rVV10": -26.8, "r²SCAN": -41.4, "PBEsol": -44.5, "LDA": -32.9, "HSE06": -51.8}], "agreement": {"margin": 2.0, "all methods": {"on_each_member's_sign": {"agree": 4, "disagree": 0}, "on_each_pair's_order": {"agree": 5, "disagree": 0, "too_close_to_tell": 1}}, "r²SCAN against r²SCAN+rVV10": {"on_each_member's_sign": {"agree": 4, "disagree": 0}, "on_each_pair's_order": {"agree": 5, "disagree": 0, "too_close_to_tell": 1}, "mean_difference": -14.4, "mean_absolute_difference_as_percent_of_the_mean_size": 66.2, "mean_absolute_difference_in_changes_between_members_as_percent_of_their_mean_size": 3.6}, "PBEsol against r²SCAN+rVV10": {"on_each_member's_sign": {"agree": 4, "disagree": 0}, "on_each_pair's_order": {"agree": 5, "disagree": 0, "too_close_to_tell": 1}, "mean_difference": -18.0, "mean_absolute_difference_as_percent_of_the_mean_size": 82.5, "mean_absolute_difference_in_changes_between_members_as_percent_of_their_mean_size": 4.9}, "LDA against r²SCAN+rVV10": {"on_each_member's_sign": {"agree": 4, "disagree": 0}, "on_each_pair's_order": {"agree": 5, "disagree": 0, "too_close_to_tell": 1}, "mean_difference": -6.22, "mean_absolute_difference_as_percent_of_the_mean_size": 28.6, "mean_absolute_difference_in_changes_between_members_as_percent_of_their_mean_size": 3.6}, "HSE06 against r²SCAN+rVV10": {"on_each_member's_sign": {"agree": 4, "disagree": 0}, "on_each_pair's_order": {"agree": 5, "disagree": 0, "too_close_to_tell": 1}, "mean_difference": -23.7, "mean_absolute_difference_as_percent_of_the_mean_size": 108.8, "mean_absolute_difference_in_changes_between_members_as_percent_of_their_mean_size": 23.6}}}, {"quantity": "the tetragonal (P4₂/nmc) phase's energy over the polar phase's, in meV per formula unit", "methods_and_checks": ["DFT, from structures that the learned potential PET-MAD proposed. Each semilocal functional has its own relaxations, and any other method is a single point on those of r²SCAN+rVV10. The nearest checks against measurements follow, for r²SCAN+rVV10. The tetragonal phase's energy over the monoclinic's at 0 K, against the heats of that change in hot HfO2 and ZrO2: 28% too high on 2 values (mark 30%); the change is 98% off. This missed our marks. Whether the dopants with which one lab found a high remanent polarisation (Y, La, Sr, Ba, Nd, Sm and Er) favour polar over monoclinic HfO2, at 6.25%, more than those with a low one (Al, Ga, In, Mg, Co and Ni): 42 of 42 pairs go the right way. This met our marks. The order within either group wasn't tested. Which way HfO2's phases move with more Y, Sr, Ba, Mg or Ce, against experiment: 5 of 6 go the right way. This met our marks. The wrong one is Mg's."], "members": [{"member": "Mg", "r²SCAN+rVV10": -0.1, "r²SCAN": -1.1, "PBEsol": 2.1, "LDA": -1.2, "HSE06": -5.5}, {"member": "Ca", "r²SCAN+rVV10": -20.7, "r²SCAN": -19.7, "PBEsol": -15.6, "LDA": -23.2, "HSE06": -23.3}, {"member": "Sr", "r²SCAN+rVV10": -32.5, "r²SCAN": -29.8, "PBEsol": -26.6, "LDA": -34.1, "HSE06": -33.3}, {"member": "Ba", "note": "No value, as the polar phase relaxed to a structure nearer to the tetragonal phase."}, {"member": "Zn", "note": "Its own record lists a doubt. The cell that is listed as tetragonal is so only on average. It has distorted with the cell's own period, and only 68% of the Hf and Zr that could have eight bonds keep them. An undistorted tetragonal phase would lie higher.", "r²SCAN+rVV10": -4.4, "r²SCAN": -5.8, "PBEsol": -1.9, "LDA": -4.3, "HSE06": -10.6}], "agreement": {"margin": 2.0, "all methods": {"on_each_member's_sign": {"agree": 2, "disagree": 1, "too_close_to_tell": 1}, "on_each_pair's_order": {"agree": 6, "disagree": 0}}, "r²SCAN against r²SCAN+rVV10": {"on_each_member's_sign": {"agree": 3, "disagree": 0, "too_close_to_tell": 1}, "on_each_pair's_order": {"agree": 6, "disagree": 0}, "mean_difference": 0.325, "mean_absolute_difference_as_percent_of_the_mean_size": 10.6, "mean_absolute_difference_in_changes_between_members_as_percent_of_their_mean_size": 12.6}, "PBEsol against r²SCAN+rVV10": {"on_each_member's_sign": {"agree": 2, "disagree": 0, "too_close_to_tell": 2}, "on_each_pair's_order": {"agree": 6, "disagree": 0}, "mean_difference": 3.92, "mean_absolute_difference_as_percent_of_the_mean_size": 27.2, "mean_absolute_difference_in_changes_between_members_as_percent_of_their_mean_size": 12.1}, "LDA against r²SCAN+rVV10": {"on_each_member's_sign": {"agree": 3, "disagree": 0, "too_close_to_tell": 1}, "on_each_pair's_order": {"agree": 6, "disagree": 0}, "mean_difference": -1.28, "mean_absolute_difference_as_percent_of_the_mean_size": 9.2, "mean_absolute_difference_in_changes_between_members_as_percent_of_their_mean_size": 7.3}, "HSE06 against r²SCAN+rVV10": {"on_each_member's_sign": {"agree": 3, "disagree": 0, "too_close_to_tell": 1}, "on_each_pair's_order": {"agree": 6, "disagree": 0}, "mean_difference": -3.75, "mean_absolute_difference_as_percent_of_the_mean_size": 26.0, "mean_absolute_difference_in_changes_between_members_as_percent_of_their_mean_size": 16.7}}}, {"quantity": "the polar phase's gap, in eV", "methods_and_checks": ["DFT, from structures that the learned potential PET-MAD proposed. Each semilocal functional has its own relaxations, and any other method is a single point on those of r²SCAN+rVV10. The gap counts a defect's level. The nearest checks against measurements follow. The HSE06 gap, against a film of Hf0.5Zr0.5O2: 6% too high on 1 value (mark 10%). This met our marks."], "members": [{"member": "Mg", "r²SCAN+rVV10": 2.25, "r²SCAN": 2.28, "PBEsol": 1.97, "LDA": 1.95, "HSE06": 3.24}, {"member": "Ca", "r²SCAN+rVV10": 2.26, "r²SCAN": 2.3, "PBEsol": 1.98, "LDA": 1.95, "HSE06": 3.25}, {"member": "Sr", "r²SCAN+rVV10": 2.29, "r²SCAN": 2.39, "PBEsol": 2.0, "LDA": 1.97, "HSE06": 3.28}, {"member": "Ba", "note": "No value, as the polar phase relaxed to a structure nearer to the tetragonal phase."}, {"member": "Zn", "r²SCAN+rVV10": 2.2, "r²SCAN": 2.24, "PBEsol": 1.93, "LDA": 1.9, "HSE06": 3.23}], "agreement": {"margin": 0.03, "all methods": {"on_each_member's_sign": {"agree": 4, "disagree": 0}, "on_each_pair's_order": {"agree": 1, "disagree": 0, "too_close_to_tell": 5}}, "r²SCAN against r²SCAN+rVV10": {"on_each_member's_sign": {"agree": 4, "disagree": 0}, "on_each_pair's_order": {"agree": 4, "disagree": 0, "too_close_to_tell": 2}, "mean_difference": 0.0525, "mean_absolute_difference_as_percent_of_the_mean_size": 2.3, "mean_absolute_difference_in_changes_between_members_as_percent_of_their_mean_size": 75.0}, "PBEsol against r²SCAN+rVV10": {"on_each_member's_sign": {"agree": 4, "disagree": 0}, "on_each_pair's_order": {"agree": 3, "disagree": 0, "too_close_to_tell": 3}, "mean_difference": -0.28, "mean_absolute_difference_as_percent_of_the_mean_size": 12.4, "mean_absolute_difference_in_changes_between_members_as_percent_of_their_mean_size": 21.4}, "LDA against r²SCAN+rVV10": {"on_each_member's_sign": {"agree": 4, "disagree": 0}, "on_each_pair's_order": {"agree": 3, "disagree": 0, "too_close_to_tell": 3}, "mean_difference": -0.308, "mean_absolute_difference_as_percent_of_the_mean_size": 13.7, "mean_absolute_difference_in_changes_between_members_as_percent_of_their_mean_size": 25.0}, "HSE06 against r²SCAN+rVV10": {"on_each_member's_sign": {"agree": 4, "disagree": 0}, "on_each_pair's_order": {"agree": 2, "disagree": 0, "too_close_to_tell": 4}, "mean_difference": 1.0, "mean_absolute_difference_as_percent_of_the_mean_size": 44.4, "mean_absolute_difference_in_changes_between_members_as_percent_of_their_mean_size": 42.9}}}, {"quantity": "the barrier to uniform reversal by the tetragonal structure, in meV per formula unit", "methods_and_checks": ["DFT, from structures that the learned potential PET-MAD proposed. Each semilocal functional has its own relaxations, and any other method is a single point on those of r²SCAN+rVV10. A barrier is its top over the starting state, so it leaves out the larger climb from any lower structure on the way. Barriers have no measured values. The nearest checks against measurements follow, for r²SCAN+rVV10. The steepest slope of a uniform reversal's energy against its polarisation, on the route where it's least, against the coercive fields along c of (111) HfO2 films with Ce, Y or Zr: 7.7 times as large on 5 values (mark 50%). This missed our marks. Films switch by nuclei and moving walls."], "members": [{"member": "Mg", "r²SCAN+rVV10": 22.9, "r²SCAN": 19.0, "PBEsol": 24.8, "LDA": 26.0, "HSE06": 16.4}, {"member": "Ca", "note": "Its own record lists a doubt. The free path reaches the same state as the route by the tetragonal structure over a lower top whose rows are also in step, so that band's barrier may be only an upper bound. The rest of the free path needn't be uniform, though.", "r²SCAN": 10.4, "PBEsol": 16.7, "LDA": 18.9, "HSE06": 7.7}, {"member": "Sr", "note": "Its own record lists a doubt. On the route by the tetragonal structure none of HSE06's inner points lies above the start, so it's given no barrier. The free path reaches the same state as the route by the tetragonal structure over a lower top whose rows are also in step, so that band's barrier may be only an upper bound. The rest of the free path needn't be uniform, though.", "r²SCAN": 0.8, "PBEsol": 8.9, "LDA": 11.9}, {"member": "Ba", "note": "No value, as the polar phase relaxed to a structure nearer to the tetragonal phase."}, {"member": "Zn", "note": "Its own record lists a doubt. The free path reaches the same state as the route by the tetragonal structure over a lower top whose rows are also in step, so that band's barrier may be only an upper bound. The rest of the free path needn't be uniform, though.", "r²SCAN": 13.2, "PBEsol": 19.1, "LDA": 21.8, "HSE06": 11.6}]}, {"quantity": "the barrier to uniform reversal across the cation planes, in meV per formula unit", "methods_and_checks": ["DFT, from structures that the learned potential PET-MAD proposed. Each semilocal functional has its own relaxations, and any other method is a single point on those of r²SCAN+rVV10. A barrier is its top over the starting state, so it leaves out the larger climb from any lower structure on the way. Barriers have no measured values. The nearest checks against measurements follow, for r²SCAN+rVV10. The steepest slope of a uniform reversal's energy against its polarisation, on the route where it's least, against the coercive fields along c of (111) HfO2 films with Ce, Y or Zr: 7.7 times as large on 5 values (mark 50%). This missed our marks. Films switch by nuclei and moving walls."], "members": [{"member": "Mg", "r²SCAN+rVV10": 110.8, "r²SCAN": 123.3, "PBEsol": 115.7, "LDA": 112.3, "HSE06": 141.5}, {"member": "Ca", "r²SCAN+rVV10": 113.3, "r²SCAN": 125.9, "PBEsol": 117.7, "LDA": 115.0, "HSE06": 144.2}, {"member": "Sr", "note": "Its own record lists a doubt. In r²SCAN the band across the cation planes settled on another way than in r²SCAN+rVV10, so its top (121.4 meV per formula unit) isn't counted as this route's barrier.", "r²SCAN+rVV10": 108.1, "PBEsol": 111.4, "LDA": 108.8, "HSE06": 138.9}, {"member": "Ba", "note": "No value, as the polar phase relaxed to a structure nearer to the tetragonal phase."}, {"member": "Zn", "r²SCAN+rVV10": 107.3, "r²SCAN": 120.5, "PBEsol": 112.7, "LDA": 109.1, "HSE06": 139.0}], "agreement": {"margin": 2.0, "all methods": {"on_each_member's_sign": {"agree": 4, "disagree": 0}, "on_each_pair's_order": {"agree": 4, "disagree": 0, "too_close_to_tell": 2}}, "PBEsol against r²SCAN+rVV10": {"on_each_member's_sign": {"agree": 4, "disagree": 0}, "on_each_pair's_order": {"agree": 4, "disagree": 0, "too_close_to_tell": 2}, "mean_difference": 4.5, "mean_absolute_difference_as_percent_of_the_mean_size": 4.1, "mean_absolute_difference_in_changes_between_members_as_percent_of_their_mean_size": 32.9}, "LDA against r²SCAN+rVV10": {"on_each_member's_sign": {"agree": 4, "disagree": 0}, "on_each_pair's_order": {"agree": 5, "disagree": 0, "too_close_to_tell": 1}, "mean_difference": 1.43, "mean_absolute_difference_as_percent_of_the_mean_size": 1.3}, "HSE06 against r²SCAN+rVV10": {"on_each_member's_sign": {"agree": 4, "disagree": 0}, "on_each_pair's_order": {"agree": 5, "disagree": 0, "too_close_to_tell": 1}, "mean_difference": 31.0, "mean_absolute_difference_as_percent_of_the_mean_size": 28.2}, "r²SCAN against r²SCAN+rVV10": {"on_each_member's_sign": {"agree": 3, "disagree": 0}, "on_each_pair's_order": {"agree": 3, "disagree": 0}, "mean_difference": 12.8, "mean_absolute_difference_as_percent_of_the_mean_size": 11.6, "mean_absolute_difference_in_changes_between_members_as_percent_of_their_mean_size": 11.7}}}, {"quantity": "the barrier on the lowest free path found, in meV per formula unit", "methods_and_checks": ["DFT, from structures that the learned potential PET-MAD proposed. Each semilocal functional has its own relaxations, and any other method is a single point on those of r²SCAN+rVV10. A barrier is its top over the starting state, so it leaves out the larger climb from any lower structure on the way. On a free path the rows of atoms needn't reverse in step, so its barrier depends on the cell's size. The main method is r²SCAN+rVV10. The other methods have only the saddle that is highest in the main one. Barriers have no measured values. The nearest checks against measurements follow, for r²SCAN+rVV10. The steepest slope of a uniform reversal's energy against its polarisation, on the route where it's least, against the coercive fields along c of (111) HfO2 films with Ce, Y or Zr: 7.7 times as large on 5 values (mark 50%). This missed our marks. Films switch by nuclei and moving walls."], "members": [{"member": "Mg", "note": "Its own record lists a doubt. On the free path HSE06 has only a point at the r²SCAN+rVV10 top, and is much lower there. Its own top may lie elsewhere on that path and be higher. The free path's top lies at 0.25 eV a cell in PET-MAD and 0.57 in r²SCAN+rVV10, where an atom has moved 0.25 Å from the path. So the search is a poor guide here, and it wasn't tested that this saddle still joins the two states.", "r²SCAN+rVV10": 17.7, "r²SCAN": 10.3, "PBEsol": 19.2, "LDA": 28.5, "HSE06": 4.7}, {"member": "Ca", "note": "Its rows are in step at its top. Its own record lists a doubt. In PET-MAD the free path passes through a structure 14 meV per formula unit below both polar states. The barrier that is given counts from the start, and the climb out of that structure is larger. On the free path HSE06 has only a point at the r²SCAN+rVV10 top, and is much lower there. Its own top may lie elsewhere on that path and be higher.", "r²SCAN+rVV10": 9.4, "r²SCAN": 4.3, "PBEsol": 11.2, "LDA": 12.7, "HSE06": 0.5}, {"member": "Sr", "note": "Its rows are in step at its top. Its own record lists a doubt. In PET-MAD the free path passes through a structure 25 meV per formula unit below both polar states. The barrier that is given counts from the start, and the climb out of that structure is larger. The structure found as the free path's top lies no higher than an end of its path in r²SCAN (0.0 meV per formula unit) and HSE06 (-3.8 meV per formula unit), so it's no top there, and isn't given as a barrier.", "r²SCAN+rVV10": 2.4, "PBEsol": 4.2, "LDA": 5.9}, {"member": "Ba", "note": "No value, as the polar phase relaxed to a structure nearer to the tetragonal phase."}, {"member": "Zn", "note": "Its rows are in step at its top. Its own record lists a doubt. The structure found as the free path's top lies no higher than an end of its path in HSE06 (-2.5 meV per formula unit), so it's no top there, and isn't given as a barrier. The free path's top lies at -0.09 eV a cell in PET-MAD and 0.35 in r²SCAN+rVV10, where an atom has moved 0.11 Å from the path. So the search is a poor guide here, and it wasn't tested that this saddle still joins the two states.", "r²SCAN+rVV10": 10.6, "r²SCAN": 3.1, "PBEsol": 11.8, "LDA": 14.1}], "agreement": {"margin": 2.0, "all methods": {"on_each_member's_sign": {"agree": 3, "disagree": 0, "too_close_to_tell": 1}, "on_each_pair's_order": {"agree": 5, "disagree": 0, "too_close_to_tell": 1}}, "PBEsol against r²SCAN+rVV10": {"on_each_member's_sign": {"agree": 4, "disagree": 0}, "on_each_pair's_order": {"agree": 5, "disagree": 0, "too_close_to_tell": 1}, "mean_difference": 1.58, "mean_absolute_difference_as_percent_of_the_mean_size": 15.7, "mean_absolute_difference_in_changes_between_members_as_percent_of_their_mean_size": 4.5}, "LDA against r²SCAN+rVV10": {"on_each_member's_sign": {"agree": 4, "disagree": 0}, "on_each_pair's_order": {"agree": 5, "disagree": 0, "too_close_to_tell": 1}, "mean_difference": 5.28, "mean_absolute_difference_as_percent_of_the_mean_size": 52.6, "mean_absolute_difference_in_changes_between_members_as_percent_of_their_mean_size": 47.8}, "r²SCAN against r²SCAN+rVV10": {"on_each_member's_sign": {"agree": 3, "disagree": 0}, "on_each_pair's_order": {"agree": 2, "disagree": 0, "too_close_to_tell": 1}, "mean_difference": -6.67, "mean_absolute_difference_as_percent_of_the_mean_size": 53.1, "mean_absolute_difference_in_changes_between_members_as_percent_of_their_mean_size": 28.9}, "HSE06 against r²SCAN+rVV10": {"on_each_member's_sign": {"agree": 1, "disagree": 0, "too_close_to_tell": 1}, "on_each_pair's_order": {"agree": 1, "disagree": 0}, "mean_difference": -10.9, "mean_absolute_difference_as_percent_of_the_mean_size": 80.8, "mean_absolute_difference_in_changes_between_members_as_percent_of_their_mean_size": 49.4}}}, {"quantity": "the polarisation that reverses by the tetragonal structure, in μC/cm²", "methods_and_checks": ["DFT, from structures that the learned potential PET-MAD proposed. Each semilocal functional has its own relaxations, and any other method is a single point on those of r²SCAN+rVV10. The nearest checks against measurements follow, for r²SCAN+rVV10. The polarisation by the tetragonal route, against spontaneous ones inferred from Y-doped HfO2 films: 12% off on 3 values (mark 20%). This met our marks. That polarisation, against √3 times the remanent one of (111) HfO2 films with Ce, Y or Zr: 2.1 times as large on 5 values (mark 20%); the changes are 46% off; 2 of 2 go the right way. This missed our marks. A remanent value counts only the part of a film that is polar and switches."], "members": [{"member": "Mg", "r²SCAN+rVV10": 52.8, "r²SCAN": 49.3, "PBEsol": 53.5, "LDA": 56.4}, {"member": "Ca", "r²SCAN+rVV10": 52.2, "r²SCAN": 48.7, "PBEsol": 52.9, "LDA": 55.8}, {"member": "Sr", "r²SCAN+rVV10": 49.4, "r²SCAN": 38.7, "PBEsol": 50.5, "LDA": 53.7}, {"member": "Ba", "note": "No value, as the polar phase relaxed to a structure nearer to the tetragonal phase."}, {"member": "Zn", "r²SCAN+rVV10": 52.2, "r²SCAN": 48.1, "PBEsol": 52.6, "LDA": 55.6}], "agreement": {"margin": 0.3, "all methods": {"on_each_member's_sign": {"agree": 4, "disagree": 0}, "on_each_pair's_order": {"agree": 5, "disagree": 0, "too_close_to_tell": 1}}, "r²SCAN against r²SCAN+rVV10": {"on_each_member's_sign": {"agree": 4, "disagree": 0}, "on_each_pair's_order": {"agree": 5, "disagree": 0, "too_close_to_tell": 1}, "mean_difference": -5.45, "mean_absolute_difference_as_percent_of_the_mean_size": 10.6, "mean_absolute_difference_in_changes_between_members_as_percent_of_their_mean_size": 217.6}, "PBEsol against r²SCAN+rVV10": {"on_each_member's_sign": {"agree": 4, "disagree": 0}, "on_each_pair's_order": {"agree": 5, "disagree": 0, "too_close_to_tell": 1}, "mean_difference": 0.725, "mean_absolute_difference_as_percent_of_the_mean_size": 1.4, "mean_absolute_difference_in_changes_between_members_as_percent_of_their_mean_size": 20.6}, "LDA against r²SCAN+rVV10": {"on_each_member's_sign": {"agree": 4, "disagree": 0}, "on_each_pair's_order": {"agree": 5, "disagree": 0, "too_close_to_tell": 1}, "mean_difference": 3.72, "mean_absolute_difference_as_percent_of_the_mean_size": 7.2, "mean_absolute_difference_in_changes_between_members_as_percent_of_their_mean_size": 26.5}}}, {"quantity": "the polarisation that reverses across the cation planes, in μC/cm²", "methods_and_checks": ["DFT, from structures that the learned potential PET-MAD proposed. Each semilocal functional has its own relaxations, and any other method is a single point on those of r²SCAN+rVV10. The nearest checks against measurements follow, for r²SCAN+rVV10. The polarisation by the tetragonal route, against spontaneous ones inferred from Y-doped HfO2 films: 12% off on 3 values (mark 20%). This met our marks. That polarisation, against √3 times the remanent one of (111) HfO2 films with Ce, Y or Zr: 2.1 times as large on 5 values (mark 20%); the changes are 46% off; 2 of 2 go the right way. This missed our marks. A remanent value counts only the part of a film that is polar and switches."], "members": [{"member": "Mg", "r²SCAN+rVV10": 68.5, "r²SCAN": 71.4, "PBEsol": 68.3, "LDA": 67.4}, {"member": "Ca", "r²SCAN+rVV10": 67.4, "r²SCAN": 70.1, "PBEsol": 67.4, "LDA": 66.5}, {"member": "Sr", "r²SCAN+rVV10": 68.8, "r²SCAN": 78.8, "PBEsol": 68.5, "LDA": 67.3}, {"member": "Ba", "note": "No value, as the polar phase relaxed to a structure nearer to the tetragonal phase."}, {"member": "Zn", "r²SCAN+rVV10": 68.8, "r²SCAN": 72.0, "PBEsol": 68.8, "LDA": 67.9}], "agreement": {"margin": 0.3, "all methods": {"on_each_member's_sign": {"agree": 4, "disagree": 0}, "on_each_pair's_order": {"agree": 3, "disagree": 1, "too_close_to_tell": 2}}, "r²SCAN against r²SCAN+rVV10": {"on_each_member's_sign": {"agree": 4, "disagree": 0}, "on_each_pair's_order": {"agree": 3, "disagree": 0, "too_close_to_tell": 3}, "mean_difference": 4.7, "mean_absolute_difference_as_percent_of_the_mean_size": 6.9, "mean_absolute_difference_in_changes_between_members_as_percent_of_their_mean_size": 493.3}, "PBEsol against r²SCAN+rVV10": {"on_each_member's_sign": {"agree": 4, "disagree": 0}, "on_each_pair's_order": {"agree": 3, "disagree": 0, "too_close_to_tell": 3}, "mean_difference": -0.125, "mean_absolute_difference_as_percent_of_the_mean_size": 0.2, "mean_absolute_difference_in_changes_between_members_as_percent_of_their_mean_size": 24.4}, "LDA against r²SCAN+rVV10": {"on_each_member's_sign": {"agree": 4, "disagree": 0}, "on_each_pair's_order": {"agree": 3, "disagree": 0, "too_close_to_tell": 3}, "mean_difference": -1.1, "mean_absolute_difference_as_percent_of_the_mean_size": 1.6, "mean_absolute_difference_in_changes_between_members_as_percent_of_their_mean_size": 44.4}}}]}